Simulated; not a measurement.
{"formula": "BiPd3O6", "space_group": "Cmmm", "property": "plasma frequency and Fermi velocity", "method": {"name": "r²SCAN", "program": "The DFT code and BoltzTraP2 26.3.1", "known_error": "In our tests on 28 metals, its plasma frequencies missed the measured ones by 13% in the median and were mostly too high, most of all in the magnets Fe and FeSn, at 1.7 and 2.6 times the measured."}, "notes": ["BoltzTraP2 interpolated the bands from 5104 irreducible k-points. The sums over the Fermi surface are at 300 K, without spin–orbit coupling. The plasma frequency is Drude's, unscreened. All electrons are taken to have one mean free path λ, which isn't calculated. Correlations that make electrons heavier are left out."], "values": {"plasma_frequency_eV": 2.29, "rms_fermi_velocity_1e5_m_per_s": 3.33, "resistivity_times_mean_free_path_1e-16_ohm_m2": 33.1, "lowest_plasma_frequency_eV": 1.92, "highest_plasma_frequency_eV": 2.89, "resistivity_times_mean_free_path_along_best_axis_1e-16_ohm_m2": 20.4, "resistivity_times_mean_free_path_along_worst_axis_1e-16_ohm_m2": 48.6}, "structure": {"cell": {"a": 7.197, "b": 10.271, "c": 3.352}, "sites": [["Bi", "2a", 0, 0, 0], ["Pd", "2b", 0.5, 0, 0], ["Pd", "4f", 0.25, 0.25, 0.5], ["O", "4j", 0, 0.165, 0.5], ["O", "8p", 0.2029, 0.369, 0]], "relaxed_in": "r²SCAN", "starting_structure": "a calculated one from the Alexandria database"}, "ground_state": {"method": "r²SCAN", "program": "dft", "energy_above_hull_meV_per_atom": 35, "magnetic_order": "none"}, "notes_on_the_results": {"notes": ["The plasma frequency is 2.89 eV along c, 1.93 along a and 1.92 along b, with a root mean square of 2.29. On their own k-mesh, these sums have 0.23 states per eV and atom at the Fermi level.", "The resistivity times λ is 20.4 × 10⁻¹⁶ Ω m² along c, 47.7 along a and 48.6 along b, with a harmonic mean of 33.1."]}, "run_times": {"this_property": ["r²SCAN single point with band energies (10 atoms, 384 k-points, bands at 112 k-points): 25 s on 4 vCPUs (Intel Xeon).", "r²SCAN single point with band energies, 11 runs (10 atoms, 384 k-points): from 8 s (bands at 320 k-points) to 48 s (bands at 1,701 k-points) on 16 vCPUs, summing to 3.0 min.", "BoltzTraP2, band interpolation and Boltzmann transport, 4 runs (10 atoms, 4 bands): from 3 s (112 irreducible k-points) to 20 s (1,901 irreducible k-points) on 4 vCPUs (Intel Xeon), summing to 36 s.", "BoltzTraP2, band interpolation and Boltzmann transport (10 atoms, 4 bands, 5,104 irreducible k-points): 87 s on 32 vCPUs (AMD EPYC).", "Together these used 99 vCPU-minutes."]}}